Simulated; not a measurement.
{"formula": "Au2Ga", "space_group": "P2_1/m", "property": "relaxed structure and formation energy", "method": {"name": "r²SCAN", "program": "dft", "known_error": "On alloys and other crystals with few anions or none in our tests, it missed measured formation enthalpies by 0.05 eV per atom and volumes by 1.5% on average. Its competing phases and elements may have used any of our builds. Put on one zero, their energies agreed within 0.13 meV per atom in nine of ten, but about one magnetic run in fifty ended in another state."}, "notes": ["A learned potential took the relaxation's first steps, and DFT finished it. No distortion of lower symmetry was looked for, except any that an order of spins or orbitals brings, so the crystal may be unstable against one.", "The values with spin–orbit coupling rest on a further run, with no atom moved. All the others leave it out.", "The hull is built from a list of measured and predicted phases of these elements, in the same method. Most of those were relaxed by a learned potential and then loosely by DFT, which in a few left the potential's cell as it was.", "In our tests the cohesive energies of 22 transition metals missed by 0.4 eV per atom on average, and a compound carries its elements' errors in proportion.", "The states at the Fermi level are averaged over about 0.1 eV.", "A label such as Au1 counts that element's sites, in the structure's order.", "The formation energy is relative to fcc Au and α-Ga."], "structure": {"cell": {"a": 5.614, "b": 3.603, "c": 5.635, "beta": 105.03}, "sites": [["Au", "2e", 0.1667, 0.25, 0.4158], ["Au", "2e", 0.1902, 0.25, 0.9203], ["Ga", "2e", 0.5807, 0.25, 0.7599]], "relaxed_in": "r²SCAN", "before_relaxation": {"source": "a calculated one from the Alexandria database", "space_group": "P2_1/m", "cell": {"a": 5.461, "b": 3.771, "c": 5.758, "beta": 105.1}, "sites": [["Au", "2e", 0.1653, 0.25, 0.417], ["Au", "2e", 0.1825, 0.25, 0.9179], ["Ga", "2e", 0.592, 0.25, 0.7661]]}}, "values": {"formation_energy_eV_per_atom": -0.153, "energy_above_hull_meV_per_atom": 3, "cohesive_energy_eV_per_atom": 3.38, "band_gap_eV": 0.0, "states_at_fermi_level_per_eV_per_atom": 0.31, "unenhanced_sommerfeld_coefficient_mJ_per_K2_per_mol_of_atoms": 0.73, "density_g_per_cm3": 13.99, "volume_Å3_per_atom": 18.35, "magnetic_order": "none", "formation_energy_with_spin_orbit_eV_per_atom": -0.163, "band_gap_with_spin_orbit_eV": 0.0, "states_at_fermi_level_with_spin_orbit_per_eV_per_atom": 0.31, "dimensions_of_bonding": 3, "is_polar": false, "nearest_neighbours_Å": {"Au–Ga": 2.58}, "neighbours": {"Au1": "3 Ga (1 at 2.61 and 2 at 2.64 Å) and 6 Au at 2.81 to 2.98 Å", "Au2": "3 Ga (1 at 2.58 and 2 at 2.64 Å) and 6 Au at 2.81 to 3.10 Å", "Ga": "6 Au (1 at 2.58, 1 at 2.61 and 4 at 2.64 Å) [distorted trigonal prism]"}, "shortest_distances_of_other_pairs_Å": {"Ga–Ga": 3.36}, "lowest_mixture_of_other_formulas": [{"formula": "Au3Ga2", "space_group": "Pnma", "share_of_atoms": 0.833, "formation_energy_eV_per_atom": -0.187, "structure_is_from": "Alexandria"}, {"formula": "Au", "share_of_atoms": 0.167}], "energy_above_that_mixture_meV_per_atom": 3}, "measured": ["Measured on GaAu2 (Cmc21): volume 16.81 Å³/atom (diffraction)."], "notes_on_the_results": {"notes": ["Another structure of this formula, a measured one (COD 1510410) in space group Cmc2_1, lies 18 meV per atom above the crystal.", "The relaxed crystal is itself among the listed phases, one from Alexandria.", "No lower state came from starting with parallel spins."]}, "run_times": {"relaxation_and_ground_state": ["The learned potential PET-MAD, first guess at the structure, which DFT may not use (6 atoms): 11 s on 4 vCPUs (AMD EPYC).", "r²SCAN single point, 5 runs (6 atoms): from 10 s (300 k-points, light settings) to 27 s (300 k-points, spin-polarised, light settings) on 4 vCPUs (Intel Xeon), summing to 91 s.", "r²SCAN relaxation, 2 runs (6 atoms): 6 s (336 k-points, 6 steps) and 9 s (756 k-points, 5 steps) on 16 vCPUs (AMD EPYC).", "r²SCAN single point with band energies (6 atoms, 384 k-points, bands at 525 k-points): 14 s on 16 vCPUs (Intel Xeon).", "r²SCAN single point with density of states (6 atoms, 160 k-points, 1,280-point k-mesh for the density of states): 7 s on 16 vCPUs (Intel Xeon).", "r²SCAN+SOC single point with density of states (6 atoms, 160 k-points, 1,280-point k-mesh for the density of states): 22 s on 16 vCPUs (Intel Xeon).", "Together these used 22 vCPU-minutes."]}}